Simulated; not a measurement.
{"formula": "Ra4UN4", "space_group": "C2/m", "property": "one free layer's structure and bands, and the energy to peel it off the crystal", "method": {"name": "r²SCAN+rVV10", "program": "dft", "known_error": "Layers with moments or a Hubbard U are all but untested against measurement, and in our tests of r²SCAN+rVV10 on others its exfoliation energies lay within the wide scatter of measurements for three crystals and 35% under the one measurement for a fourth, and of gapless layers only graphene has been compared, whose work function it put 0.3 eV too low."}, "notes": ["The layer's values leave out spin–orbit coupling.", "The free layer keeps the order of spins that it has within the crystal, and no other was tried.", "r²SCAN can give a metal moments that the real one lacks, so the layer's may be false, and so may the bands that it has with them.", "The layer was relaxed with about 14 Å of vacuum between its images, keeping its symmetry, and wasn't tested for distortions or unstable vibrations. Its cell is converged to about 0.3% by its stress, with any steps made between relaxations in fixed cells.", "The space group and the ground state are the bulk crystal's, as are the sizes of the errors in the later notes, though their warnings about the method hold for the layer too.", "The remaining notes are on the crystal's structure and ground state.", "Nearly all the compounds of Ra from which the hull is built are copies of like elements' compounds, so a missing competing phase is likelier than usual.", "In our tests against measurement, r²SCAN bound U₂N₃ too strongly, by 0.12 to 0.15 eV per atom, though it had UN's formation energy right.", "DFT can miss strong correlation in the 5f bands of uranium, so the real states at the Fermi level may be quite different."], "caution": "Some of these results are doubtful; see the notes after them.", "structure": {"free_layer": {"layer_group_in_its_standard_setting": "c2/m11", "cell": {"a": 3.779, "b": 6.765, "gamma": 106.22}, "columns": ["element", "x", "y", "height_Å"], "atoms": [["Ra", 0.9749, 0.9499, -3.304], ["Ra", 0.2273, 0.4546, -1.673], ["Ra", 0.7727, 0.5454, 1.673], ["Ra", 0.0251, 0.0501, 3.304], ["U", 0.5, 0.0, 0.0], ["N", 0.5641, 0.1282, -1.859], ["N", 0.8984, 0.7968, -0.653], ["N", 0.1016, 0.2032, 0.653], ["N", 0.4359, 0.8718, 1.859]], "relaxed_in": "r²SCAN+rVV10"}, "bulk_crystal": {"cell": {"a": 13, "b": 3.792, "c": 11.006, "beta": 112.32}, "sites": [["Ra", "4i", 0.222, 0, 0.834], ["Ra", "4i", 0.4247, 0, 0.6747], ["U", "2a", 0, 0, 0], ["N", "4i", 0.1218, 0, 0.1802], ["N", "4i", 0.4157, 0, 0.0611]], "relaxed_in": "r²SCAN+rVV10", "starting_structure": "a guess, made by putting other elements into another crystal's structure, with its cell estimated from like compounds, by learned potentials and a fit to DFT's volumes"}}, "values": {"exfoliation_energy_meV_per_Å2": 38.9, "exfoliation_energy_meV_per_atom": 106, "layer_band_gap_eV": 0.0, "layer_states_at_fermi_level_per_eV_per_atom": 0.37, "layer_work_function_eV": 2.64, "layer_magnetic_order": "ferromagnetic", "layer_net_moment_μB_per_formula_unit": 1.11, "layer_thickness_between_outermost_nuclei_Å": 6.61, "layer_strain_when_freed_percent": {"least": -0.3, "greatest": -0.1}, "layer_spacing_in_the_crystal_Å": 10.18, "shortest_contact_between_layers_Å": 4.93}, "ground_state": {"method": "r²SCAN+rVV10", "program": "dft", "energy_above_hull_meV_per_atom": 0, "magnetic_order": "ferromagnetic", "kind_of_order_is_decided_in_this_method": false}, "notes_on_the_results": {"notes": ["The shortest contact between the crystal's layers is Ra–Ra, which may be partly a chemical bond, unlike those in the van der Waals crystals of our tests.", "The remaining notes are on the crystal's structure and ground state.", "The magnetic order is undecided, since no order with opposed spins was tried. DFT often gives a metal weak moments that the real one lacks, so this one's may not be real."]}, "run_times": {"this_property": ["r²SCAN+rVV10 single point, 35 runs (9 atoms, spin-polarised): from 2.0 min to 23 min (both of those: 840 k-points) on 16 vCPUs, summing to 5.5 h.", "r²SCAN+rVV10 single point, 3 runs (9 atoms, 840 k-points, spin-polarised): 6.1 to 32 min each on 32 vCPUs (Intel Xeon), summing to 55 min.", "r²SCAN+rVV10 relaxation in a fixed cell, 5 runs (9 atoms, 120 k-points, spin-polarised, cell with vacuum): from 4.8 min to 11 min (both of those: 6 steps) on 16 vCPUs, summing to 41 min.", "r²SCAN+rVV10 single point with band energies (9 atoms, 120 k-points, bands at 125 k-points, spin-polarised, cell with vacuum): 4.0 min on 16 vCPUs (Intel Xeon).", "Together these used 129 vCPU-hours."]}}